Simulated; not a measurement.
{"formula": "KZnSbTe3", "space_group": "P2_1/m", "property": "relaxed structure and formation energy", "method": {"name": "r²SCAN+rVV10", "program": "dft"}, "notes": ["A learned potential took the relaxation's first steps, and DFT finished it. No distortion of lower symmetry was looked for, except any that an order of spins or orbitals brings, so the crystal may be unstable against one.", "The values with spin–orbit coupling rest on a further run, with no atom moved. All the others leave it out.", "The hull is built from a list of measured and predicted phases of these elements, in the same method. Most of those were relaxed by a learned potential and then loosely by DFT, which in a few left the potential's cell as it was.", "A label such as Te1 counts that element's sites, in the structure's order.", "The formation energy is relative to bcc K, hcp Zn, rhombohedral Sb and trigonal Te.", "Our list of phases has no other structure of this formula, so none was compared.", "The gap in r²SCAN+rVV10 is typically 20 to 30% too narrow, by our tests.", "With spin–orbit coupling a gap in r²SCAN+rVV10 is usually too narrow, so it needn't be nearer the real one than the gap without."], "values": {"formation_energy_eV_per_atom": -0.572, "energy_above_hull_meV_per_atom": 14, "cohesive_energy_eV_per_atom": 2.72, "band_gap_eV": 1.33, "gap_is_direct": false, "least_direct_gap_eV": 1.63, "density_g_per_cm3": 4.96, "volume_Å3_per_atom": 34.01, "magnetic_order": "none", "formation_energy_with_spin_orbit_eV_per_atom": -0.562, "band_gap_with_spin_orbit_eV": 1.16, "least_direct_gap_with_spin_orbit_eV": 1.38, "dimensions_of_bonding": 3, "is_polar": false, "nearest_neighbours_Å": {"Zn–Te": 2.64, "Sb–Te": 2.87, "K–Te": 3.55}, "neighbours": {"K": "7 Te at 3.55 to 3.61 Å", "Zn": "4 Te (1 at 2.64, 2 at 2.70 and 1 at 2.73 Å) and 2 Zn at 3.18 Å [ZnTe₄ tetrahedron]", "Sb": "6 Te at 2.87 to 3.34 Å [SbTe₆ octahedron, uneven bonds, angles 87 to 94°]", "Te1": "1 Zn at 2.64 Å, 2 Sb at 3.05 Å and 3 K (2 at 3.60 and 1 at 3.61 Å)", "Te2": "3 Sb (1 at 2.87 and 2 at 3.11 Å) and 2 K at 3.55 Å", "Te3": "3 Zn (2 at 2.70 and 1 at 2.73 Å), 1 Sb at 3.34 Å and 2 K at 3.59 Å"}, "shortest_distances_of_other_pairs_Å": {"Zn–Sb": 3.77}, "lowest_mixture_of_other_formulas": [{"formula": "KSbTe2", "space_group": "R-3m", "share_of_atoms": 0.667, "formation_energy_eV_per_atom": -0.611, "structure_is_by_analogy": true}, {"formula": "ZnTe", "space_group": "F-43m", "share_of_atoms": 0.333, "formation_energy_eV_per_atom": -0.534, "structure_is_from": "the Materials Project"}], "energy_above_that_mixture_meV_per_atom": 14}, "structure": {"cell": {"a": 9.612, "b": 4.363, "c": 10.113, "beta": 105.76}, "sites": [["K", "2e", 0.1946, 0.25, 0.2461], ["Zn", "2e", 0.0816, 0.25, 0.6082], ["Sb", "2e", 0.6675, 0.25, 0.128], ["Te", "2e", 0.112, 0.25, 0.8759], ["Te", "2e", 0.549, 0.25, 0.8352], ["Te", "2e", 0.7948, 0.25, 0.4694]], "relaxed_in": "r²SCAN+rVV10", "before_relaxation": {"source": "a calculated one from the Alexandria database", "space_group": "P2_1/m", "cell": {"a": 9.879, "b": 4.418, "c": 10.357, "beta": 106.43}, "sites": [["K", "2e", 0.1925, 0.25, 0.2411], ["Zn", "2e", 0.082, 0.25, 0.6063], ["Sb", "2e", 0.6651, 0.25, 0.1315], ["Te", "2e", 0.1189, 0.25, 0.8722], ["Te", "2e", 0.5497, 0.25, 0.8411], ["Te", "2e", 0.7975, 0.25, 0.4708]]}}, "notes_on_the_results": {"notes": ["Through its 4 Te, Zn shares edges with 2 Zn and 2 Sb, and corners with 2 Zn (Zn–Te–Zn 108°) and 1 Sb. Through its 6 Te, Sb shares edges with 2 Zn and 4 Sb, and a corner with 1 Zn. That count leaves out K.", "No moments survive from a start with parallel spins.", "The band gap is indirect, from a point near k = (0.03, 0.16, 0.44) to the zone-boundary point k = (0.5, 0, 0). The least direct gap lies at the zone-boundary point k = (0.5, 0, 0). Here k is in the reciprocal axes of the conventional cell."], "on_the_method": {"known_error": "On compounds with a large volume per atom in our tests, it missed measured formation enthalpies by 0.06 eV per atom and volumes by 1.7% on average. Its competing phases and elements may have used any of our builds. Put on one zero, their energies agreed within 0.13 meV per atom in nine of ten, but about one magnetic run in fifty ended in another state."}}, "run_times": {"relaxation_and_ground_state": ["The learned potential PET-MAD, first guess at the structure, which DFT may not use (12 atoms): 23 s on 4 vCPUs (Intel Xeon).", "r²SCAN+rVV10 single point, 2 runs (12 atoms): 12 s (16 k-points) and 24 s (24 k-points, spin-polarised) on 4 vCPUs (Intel Xeon).", "r²SCAN+rVV10 single point (12 atoms, 100 k-points): 11 s on 16 vCPUs (Intel Xeon).", "r²SCAN+rVV10 relaxation (12 atoms, 24 k-points, 10 steps): 16 s on 16 vCPUs (Intel Xeon).", "r²SCAN+rVV10 single point with band energies, 3 runs (12 atoms, 24 k-points): from 8 s (bands at 70 k-points) to 16 s (bands at 30 k-points) on 16 vCPUs (Intel Xeon), summing to 32 s.", "r²SCAN+rVV10+SOC single point with band energies, 2 runs (12 atoms, 16 k-points): 28 s (bands at 14 k-points) and 38 s (with a search for the band edges over many further k-points) on 16 vCPUs (Intel Xeon).", "Together these used 37 vCPU-minutes."]}}